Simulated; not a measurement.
{"material": "amorphous SiO₂/largely crystalline HfO₂ with an oxide layer of 50% Mo and 50% Pm", "family": "dipole layers between amorphous silica and largely crystalline hafnia", "design": {"dopant": "Mo", "codopant": "Pm", "share": 50}, "added_cations_1e14_per_cm2": {"Mo": 3.63, "Pm": 3.63}, "method": "Learned potentials made this structure. NEP89 quenched the two films, and PET-MAD relaxed them, and then, with every mass set to 25 u, melted the middle of the stack at 5000 K, held it at 3200 K for 4.5 ps, cooled it to 1400 K in 9 ps and then to 100 K, and relaxed it. r²SCAN in our DFT code at 500 eV (PAW, Γ point, dipole correction) then relaxed it for up to 12 steps, towards 0.12 eV/Å. Atoms tagged 0 stayed where the potentials put them, and those tagged 2 moved as one body. The undoped stacks' and crystalline oxides' values were calculated beforehand in our DFT code, with the same PAW files. A threshold shift is the vacuum step of a blank, which is the same stack with a layer of HfO₂, less this stack's. The learned potential is poor for open 4f shells, so it melted La in place of Pm, and only the DFT relaxation tells the two apart. There Pm is trivalent, with its 4f electrons held in the core, so their levels are left out of the gap.", "check_against_measurements": "This method missed its check: for six elements, differences between mean shifts were 0.32 V off, where 0.25 was allowed and predicting no change gives 0.44. That supports a large change's direction, and not its size. The other quantities are unchecked. No measured shift was compared for Mo. No measured shift was compared for Pm.", "limits": "There is no silicon channel, gate metal or fixed charge, and the layer was put at the interface by hand. The potentials have no explicit long-range electrostatics. PET-MAD's energies favour large dipoles more than r²SCAN's do, so it probably exaggerates differences between layers. The slab's free faces can set its gap. The melt's height is fixed by an assumed volume for each oxide, which the added thickness mostly repeats.", "note": "This is one small glass. Its step scatters from glass to glass by 0.6 to 1.2 V, depending on the layer, so only the mean of many is a prediction. A state's shares are as our DFT code divides it among the atoms, and another division would give other shares.", "caution": "Some of these results are doubtful; see the notes after them.", "zero_of_the_shifts": "The blank only adds HfO₂ to HfO₂, which should shift nothing, yet its vacuum step lies 0.26 ± 0.05 V from that of the stack with no layer, for an unknown cause. So the zero of these shifts is unsure by about that much, and those from the blank were mostly more negative than the measured ones.", "threshold_shift_of_all_cells_V": {"mean": -0.366, "standard_error": 0.074, "cells": 124, "mean_from_the_stack_with_no_layer": -0.095}, "r2SCAN": {"vacuum_step_hafnia_less_silica_eV": -2.083, "slab_gap_eV": 3.349, "highest_filled_state_shares": {"Si": 0.01, "O": 0.94, "Hf": 0.03, "Mo": 0.01, "Pm": 0.02}, "lowest_empty_state_shares": {"Si": 0.0, "O": 0.38, "Hf": 0.05, "Mo": 0.55, "Pm": 0.01}, "threshold_shift_V": 0.288, "largest_force_left_eV_per_angstrom": 0.106, "dopants": {"Mo": {"effective_coordination_number": 3.93, "oxygen_bond_angstrom": 1.77, "share_of_its_oxygens_on_Si": 0.0, "share_of_its_oxygens_on_Hf": 0.5}, "Pm": {"effective_coordination_number": 5.94, "oxygen_bond_angstrom": 2.379, "share_of_its_oxygens_on_Si": 0.09, "share_of_its_oxygens_on_Hf": 0.59}}, "Si_O_Si_bridges": 47, "oxygens_on_one_Si": 2, "O_O_bonds": 0}, "structure_from_the_learned_potentials": {"cell_angstrom": [10.5, 10.5, 30.0], "elements": "Si O O Si O O Si O O O O O O O O O O O Si Si O Si O O O O Si Si O O Si O O Si Si O Si O Si Si O O O O Si Si O O O O O O O Si Si O O O Si Si Si O O Si O O O Si O O O Si O O O O Hf O O O O Hf O O O O Hf O O O O O O Hf O Hf O O Hf O O O O Hf Hf Hf Hf Hf O Hf Hf Hf Hf O Hf Hf Hf O Hf O O O O Hf O Hf O O O O O O O O O O Hf O O Hf O Hf O O Mo O O O O O O O O O O O O Mo Pm Pm O O Pm O O Pm Mo O Mo O", "tags": "00100110100011011001000010011011101100100111100001101101110010010111010111121121111211222212122221221222112121112122112211122111221212221122211211111111111111111111111111", "positions_angstrom": [[9.808, 4.388, 5.981], [6.827, 3.411, 7.774], [7.812, 4.622, 12.205], [0.954, 9.727, 6.428], [6.502, 7.398, 5.432], [4.88, 6.722, 9.864], [2.995, 4.497, 9.125], [2.878, 5.903, 8.336], [8.665, 7.41, 9.773], [0.759, 0.532, 5.442], [5.803, 4.938, 5.984], [9.678, 7.114, 7.436], [5.27, 5.576, 12.216], [4.186, 1.041, 11.524], [9.866, 4.404, 7.595], [3.004, 8.33, 9.2], [9.491, 1.33, 11.874], [4.779, 7.23, 7.269], [6.358, 0.833, 6.416], [8.51, 0.253, 11.09], [8.28, 4.0, 5.586], [10.03, 7.358, 5.873], [0.396, 3.266, 5.488], [7.738, 0.859, 7.315], [6.326, 4.448, 10.107], [0.888, 8.255, 5.747], [6.811, 3.658, 6.178], [9.979, 6.857, 10.598], [2.254, 9.857, 11.189], [4.859, 0.7, 7.132], [0.065, 4.158, 9.013], [3.114, 7.32, 11.663], [9.247, 10.283, 16.687], [3.263, 0.778, 7.566], [5.816, 3.385, 9.011], [3.238, 4.839, 10.708], [3.914, 7.117, 8.612], [10.159, 9.804, 7.45], [5.697, 1.576, 11.26], [6.037, 6.415, 6.627], [4.265, 3.652, 8.593], [1.333, 3.318, 19.966], [5.856, 1.924, 9.684], [1.622, 3.73, 8.861], [4.13, 6.127, 11.196], [0.844, 1.93, 6.293], [7.196, 6.24, 7.786], [6.655, 10.052, 5.435], [10.175, 5.834, 5.306], [1.564, 1.877, 11.222], [10.48, 5.528, 9.843], [2.39, 1.992, 6.856], [0.717, 7.89, 10.592], [2.755, 0.838, 10.762], [7.415, 8.677, 5.829], [8.832, 9.339, 11.75], [9.935, 2.982, 9.931], [3.068, 0.932, 9.171], [9.21, 0.554, 7.962], [8.287, 7.394, 8.204], [0.035, 2.468, 11.36], [6.299, 2.237, 5.571], [8.869, 8.301, 5.185], [2.266, 8.335, 10.672], [10.222, 1.77, 7.492], [9.249, 4.778, 14.344], [6.944, 0.569, 11.507], [6.314, 4.402, 11.727], [7.6, 8.695, 7.472], [8.9, 0.349, 9.524], [2.43, 9.941, 7.096], [9.292, 4.912, 12.758], [4.066, 3.243, 19.772], [7.507, 0.609, 14.78], [2.784, 5.723, 20.995], [6.266, 8.974, 24.804], [10.028, 4.138, 19.105], [7.562, 2.236, 17.222], [2.768, 8.976, 24.806], [9.83, 7.243, 16.928], [9.814, 5.251, 21.203], [1.226, 7.397, 15.969], [10.303, 3.837, 17.203], [4.512, 6.571, 22.801], [4.176, 8.559, 20.288], [6.233, 5.341, 21.202], [4.511, 2.573, 24.378], [9.764, 6.535, 24.763], [1.014, 9.295, 22.992], [2.764, 3.721, 24.815], [4.525, 0.368, 19.043], [6.262, 1.28, 24.748], [7.349, 7.866, 17.913], [2.765, 10.41, 23.272], [1.007, 1.325, 22.793], [6.266, 10.411, 23.276], [4.51, 1.32, 22.792], [7.755, 5.215, 16.628], [9.766, 10.415, 23.278], [9.766, 8.978, 24.81], [4.557, 5.771, 18.924], [4.515, 9.293, 22.987], [8.015, 1.324, 22.796], [4.516, 7.827, 24.382], [0.882, 1.456, 20.584], [7.991, 1.172, 20.646], [1.012, 2.573, 24.383], [2.753, 4.627, 19.091], [6.259, 3.722, 24.805], [0.824, 6.747, 20.757], [8.0, 6.341, 20.697], [0.273, 3.92, 15.287], [8.017, 7.827, 24.383], [8.205, 5.062, 19.173], [6.263, 5.161, 23.282], [2.763, 5.162, 23.288], [4.728, 6.707, 20.703], [9.468, 2.374, 19.936], [1.015, 7.829, 24.388], [9.762, 1.282, 24.753], [1.726, 8.828, 17.51], [5.57, 6.385, 16.324], [7.855, 10.344, 19.164], [9.764, 5.165, 23.289], [8.018, 6.573, 22.8], [2.804, 9.586, 19.15], [1.467, 8.492, 20.157], [6.189, 0.05, 21.126], [8.015, 4.047, 22.995], [8.019, 9.296, 22.99], [2.74, 0.519, 21.002], [2.765, 6.534, 24.759], [9.831, 0.146, 21.14], [2.76, 1.28, 24.743], [1.014, 4.048, 23.0], [6.268, 6.531, 24.753], [6.024, 9.364, 19.169], [3.449, 1.11, 15.856], [4.51, 4.044, 22.99], [8.013, 2.575, 24.382], [9.762, 3.724, 24.815], [4.667, 1.565, 20.626], [6.521, 2.441, 20.157], [1.01, 6.576, 22.805], [4.106, 7.12, 16.819], [0.907, 5.693, 19.074], [10.433, 3.782, 12.329], [9.49, 7.66, 20.404], [2.698, 6.059, 17.279], [3.295, 7.785, 15.402], [5.832, 2.919, 12.173], [1.097, 5.745, 15.048], [0.215, 1.948, 14.973], [4.436, 8.544, 17.879], [6.552, 7.739, 20.333], [9.659, 6.403, 12.143], [1.175, 0.49, 18.85], [7.624, 0.628, 16.524], [9.916, 9.167, 18.79], [6.248, 3.999, 18.36], [5.146, 3.48, 16.18], [2.514, 3.559, 14.72], [1.166, 0.392, 16.12], [0.612, 8.919, 14.846], [2.616, 3.286, 17.474], [9.048, 9.343, 13.917], [8.045, 6.908, 16.574], [6.283, 10.165, 17.111], [3.514, 2.872, 15.983], [7.785, 7.644, 14.984]]}, "structure_after_r2SCAN": {"cell_angstrom": [10.5, 10.5, 30.0], "elements": "Si O O Si O O Si O O O O O O O O O O O Si Si O Si O O O O Si Si O O Si O O Si Si O Si O Si Si O O O O Si Si O O O O O O O Si Si O O O Si Si Si O O Si O O O Si O O O Si O O O O Hf O O O O Hf O O O O Hf O O O O O O Hf O Hf O O Hf O O O O Hf Hf Hf Hf Hf O Hf Hf Hf Hf O Hf Hf Hf O Hf O O O O Hf O Hf O O O O O O O O O O Hf O O Hf O Hf O O Mo O O O O O O O O O O O O Mo Pm Pm O O Pm O O Pm Mo O Mo O", "tags": "00100110100011011001000010011011101100100111100001101101110010010111010111121121111211222212122221221222112121112122112211122111221212221122211211111111111111111111111111", "positions_angstrom": [[9.808, 4.388, 5.981], [6.827, 3.411, 7.774], [7.841, 4.57, 12.361], [0.954, 9.727, 6.428], [6.502, 7.398, 5.432], [4.887, 6.688, 9.85], [2.998, 4.5, 9.129], [2.878, 5.903, 8.336], [8.677, 7.446, 9.772], [0.759, 0.532, 5.442], [5.803, 4.938, 5.984], [9.678, 7.114, 7.436], [5.304, 5.555, 12.211], [4.215, 1.014, 11.522], [9.866, 4.404, 7.595], [3.031, 8.34, 9.208], [9.534, 1.371, 11.896], [4.779, 7.23, 7.269], [6.358, 0.833, 6.416], [8.553, 0.234, 11.116], [8.28, 4.0, 5.586], [10.03, 7.358, 5.873], [0.396, 3.266, 5.488], [7.738, 0.859, 7.315], [6.399, 4.415, 10.138], [0.888, 8.255, 5.747], [6.811, 3.658, 6.178], [9.995, 6.864, 10.576], [2.27, 9.849, 11.204], [4.859, 0.7, 7.132], [0.076, 4.166, 9.001], [3.147, 7.314, 11.66], [9.961, 10.906, 16.833], [3.263, 0.778, 7.566], [5.826, 3.391, 9.023], [3.252, 4.83, 10.712], [3.914, 7.117, 8.612], [10.159, 9.804, 7.45], [5.725, 1.56, 11.256], [6.037, 6.415, 6.627], [4.265, 3.652, 8.593], [2.006, 3.815, 19.974], [5.852, 1.924, 9.684], [1.63, 3.726, 8.862], [4.158, 6.109, 11.2], [0.844, 1.93, 6.293], [7.196, 6.24, 7.786], [6.655, 10.052, 5.435], [10.175, 5.834, 5.306], [1.588, 1.863, 11.213], [10.498, 5.55, 9.795], [2.39, 1.992, 6.856], [0.746, 7.887, 10.574], [2.783, 0.823, 10.761], [7.415, 8.677, 5.829], [8.985, 9.436, 11.924], [9.944, 2.973, 9.9], [3.078, 0.919, 9.172], [9.21, 0.554, 7.962], [8.287, 7.394, 8.204], [0.076, 2.498, 11.322], [6.299, 2.237, 5.571], [8.869, 8.301, 5.185], [2.291, 8.325, 10.675], [10.222, 1.77, 7.492], [9.578, 4.885, 14.346], [6.986, 0.565, 11.489], [6.372, 4.383, 11.766], [7.6, 8.695, 7.472], [8.929, 0.327, 9.542], [2.43, 9.941, 7.096], [9.371, 4.921, 12.769], [4.769, 3.716, 19.637], [8.238, 1.262, 14.897], [3.454, 6.196, 20.947], [6.933, 9.466, 24.76], [10.663, 4.629, 19.1], [8.162, 2.796, 17.368], [3.435, 9.468, 24.762], [10.442, 7.905, 17.148], [10.475, 5.743, 21.165], [1.71, 7.992, 15.935], [10.821, 4.282, 17.203], [5.18, 7.063, 22.757], [4.845, 9.03, 20.227], [6.897, 5.818, 21.16], [5.178, 3.065, 24.334], [10.432, 7.027, 24.718], [1.682, 9.788, 22.948], [3.432, 4.214, 24.771], [5.174, 0.851, 19.008], [6.929, 1.772, 24.704], [7.828, 8.421, 17.901], [3.432, 10.903, 23.228], [1.674, 1.817, 22.748], [6.934, 10.903, 23.231], [5.178, 1.812, 22.748], [8.343, 5.908, 16.596], [10.433, 10.907, 23.234], [10.433, 9.47, 24.766], [5.244, 6.249, 18.872], [5.183, 9.786, 22.942], [8.682, 1.816, 22.752], [5.184, 8.319, 24.338], [1.558, 1.964, 20.552], [8.65, 1.658, 20.6], [1.679, 3.065, 24.338], [3.422, 5.105, 19.021], [6.927, 4.214, 24.761], [1.484, 7.225, 20.693], [8.659, 6.842, 20.65], [0.744, 4.388, 15.285], [8.685, 8.319, 24.339], [8.832, 5.537, 19.147], [6.93, 5.654, 23.237], [3.43, 5.654, 23.244], [5.394, 7.178, 20.654], [10.145, 2.862, 19.948], [1.682, 8.321, 24.343], [10.43, 1.774, 24.709], [2.306, 9.348, 17.495], [6.117, 7.025, 16.069], [8.522, 10.832, 19.125], [10.432, 5.657, 23.245], [8.685, 7.065, 22.756], [3.465, 10.056, 19.101], [2.124, 8.987, 20.132], [6.848, 0.547, 21.091], [8.683, 4.539, 22.951], [8.686, 9.788, 22.946], [3.409, 1.006, 20.976], [3.432, 7.026, 24.714], [10.502, 0.615, 21.085], [3.428, 1.772, 24.699], [1.681, 4.54, 22.956], [6.935, 7.023, 24.709], [6.667, 9.834, 19.122], [3.934, 1.719, 15.735], [5.177, 4.536, 22.946], [8.68, 3.068, 24.338], [10.429, 4.216, 24.77], [5.334, 2.053, 20.569], [7.186, 2.936, 20.139], [1.678, 7.068, 22.76], [4.662, 7.641, 16.691], [1.571, 6.158, 19.022], [10.493, 3.817, 12.251], [10.16, 8.125, 20.305], [3.367, 6.461, 17.197], [3.743, 8.307, 15.331], [5.854, 2.897, 12.18], [1.292, 6.34, 15.094], [0.837, 2.411, 14.96], [5.014, 9.041, 17.806], [7.209, 8.234, 20.339], [9.667, 6.374, 12.082], [1.84, 1.0, 18.808], [8.311, 1.2, 16.65], [10.64, 9.749, 18.855], [6.875, 4.501, 18.415], [5.619, 4.075, 16.393], [3.024, 4.281, 14.808], [1.779, 0.911, 16.184], [1.124, 9.561, 14.881], [3.042, 3.689, 17.499], [9.658, 10.176, 13.897], [8.702, 7.583, 16.601], [6.931, 10.724, 17.101], [4.004, 3.464, 16.016], [8.616, 8.421, 15.039]]}, "notes_on_the_results": {"known_limit": "Where our DFT code holds a lanthanide's 4f shell in the core, it uses pslibrary's PAW files with an added f projector. That projector was set by agreement with VASP, so a repeat in VASP isn't wholly independent. "}, "run_times": ["melt and quench of 2 cells with the learned potential PET-MAD, 64 runs (170 atoms): 2,472 to 7,018 s each on 4 vCPUs (AMD EPYC, Intel Xeon).", "r²SCAN relaxation in our DFT code, 126 runs (170 atoms): 130 to 1,284 s each on 16 vCPUs (AMD EPYC, Intel Xeon).", "HSE06 single point in our DFT code, 4 runs (170 atoms): 498 to 1,972 s each on 16 vCPUs (AMD EPYC, Intel Xeon)."]}